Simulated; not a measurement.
{"formula": "Cs2Cu(CO3)2", "space_group": "Fdd2", "property": "orbital make-up of the electronic states", "method": {"name": "r²SCAN+U (U = 3 eV on Cu), with Löwdin's projections of the states", "program": "our DFT code", "known_error": "In our tests on eleven compounds of Cr to Ni, VASP's U, which acts on other orbitals than our DFT code's, gave the d states 1 to 9 points more of the valence edge, in one made the lowest empty state another band's, and moved the d states' centre up by up to 0.4 eV and the anion's p down by up to 0.6 in the five where those were compared, while another choice of orbitals often changes a share by 10 to 60% of itself."}, "notes": ["Our DFT code projects the states on free atoms' orbitals, made orthogonal by Löwdin's method, and our own script averages over energy, so counts and shares are approximate.", "A shell's centre is the mean energy of the middle 80% of its filled states, over all its element's atoms, and its marks are the means around their 10% and 90% points. Its count includes its share of the bonds, so a formally empty shell has one too.", "What a shell has below the lowest energy that is counted, as in the 2s bands of N, O and F, is left out, so its count can be short.", "Energies are from the valence-band top, and states are counted down to −12 eV, or −17 for Cs 5p. A shell may have gaps between its marks, so its centre is a mean and needn't be a level. Weight in a distant band can pull a mark far out, and the centre too.", "The U lowers the filled states of the shell that it acts on and raises the empty ones, so these figures depend on its size.", "The shares of the highest filled and the lowest empty state are means over any states that are degenerate with them. Those within 0.3 eV can differ, since a flatter band nearby can outweigh that state.", "The rest of the states lies in shells that aren't named, such as most elements' outer s, or in no orbital, as between the atoms. Most metals' empty p shells aren't projected on, so their neighbours' counts and shares take in part of that weight.", "The empty d shell of Cs isn't projected on, so the other atoms' shares take in part of that weight.", "These states are calculated without spin–orbit coupling, which would split Cs 5p.", "The remaining notes are on the crystal's structure and ground state.", "In our tests on ten oxides and oxychlorides of divalent Cu, the gap in r²SCAN with a U missed measured ones by 0.4 eV on average, and was from 1.0 too narrow to 0.4 too wide.", "r²SCAN+U can choose the wrong magnetic order, or give one to a crystal that really has none."], "caution": "The crystal's structure or ground state is in some doubt; see the notes after the results.", "structure": {"cell": {"a": 12.269, "b": 17.935, "c": 6.988}, "sites": [["Cs", "16b", 0.0807, 0.2004, 0], ["Cu", "8a", 0, 0, 0.3151], ["C", "16b", 0.0886, 0.1282, 0.4904], ["O", "16b", 0.0642, 0.0988, 0.648], ["O", "16b", 0.082, 0.0913, 0.3297], ["O", "16b", 0.1193, 0.1975, 0.4745]], "relaxed_in": "r²SCAN+U (U = 3 eV on Cu)", "starting_structure": "a guess, made by putting other elements into another crystal's structure, and relaxing or resizing it with learned potentials"}, "values": {"filled_shells": {"Cs 5p": {"electrons_per_atom": 6.0, "centre_eV": -6.72, "lower_mark_eV": -7.3, "upper_mark_eV": -5.6}, "Cu 3d": {"electrons_per_atom": 9.2, "centre_eV": -3.5, "lower_mark_eV": -5.6, "upper_mark_eV": -1.7}, "C 2p": {"electrons_per_atom": 1.4, "centre_eV": -6.03, "lower_mark_eV": -7.3, "upper_mark_eV": -4.4}, "O 2p": {"electrons_per_atom": 4.9, "centre_eV": -3.24, "lower_mark_eV": -7.5, "upper_mark_eV": -0.6}}, "shares_within_0.3_eV_of_the_valence_band_top_percent": {"O 2p": 91, "Cu 3d": 7, "the rest": 3}, "shares_within_0.3_eV_of_the_conduction_band_bottom_percent": {"Cu 3d": 63, "O 2p": 30, "C 2p": 2, "the rest": 6}, "shares_of_the_highest_filled_state_percent": {"O 2p": 90, "Cu 3d": 8, "the rest": 2}, "shares_of_the_lowest_empty_state_percent": {"Cu 3d": 64, "O 2p": 27, "C 2p": 2, "the rest": 7}}, "ground_state": {"method": "r²SCAN+U", "program": "our DFT code", "energy_above_hull_meV_per_atom": 0, "magnetic_order": "antiferromagnetic"}, "notes_on_the_results": {"notes": ["The highest energy at which Cs 5p holds most of the states is −6.51 eV, with no empty range between that and the next filled states.", "The remaining notes are on the crystal's structure and ground state.", "The electrons with a U may settle in several states, and this is the lowest that a search found in this cell."]}, "run_times": {"this_property": ["Our DFT code, r²SCAN+U single point with density of states (22 atoms, 5×5×5 k-mesh, 10×10×10 k-mesh for the density of states, spin-polarised): 12 min on 16 vCPUs (Intel Xeon)."]}}